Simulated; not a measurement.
{"formula": "CaNiO3", "space_group": "R-3c", "property": "plasma frequency and Fermi velocity", "method": {"name": "r²SCAN+U (U = 2.4 eV on Ni)", "program": "The DFT code and BoltzTraP2 26.3.1", "known_error": "In our tests on 28 metals, its plasma frequencies missed the measured ones by 13% in the median and were mostly too high, most of all in the magnets Fe and FeSn, at 1.7 and 2.6 times the measured."}, "notes": ["BoltzTraP2 interpolated the bands from 231 irreducible k-points. The sums over the Fermi surface are at 300 K, without spin–orbit coupling. The plasma frequency is Drude's, unscreened. All electrons are taken to have one mean free path λ, which isn't calculated. Correlations that make electrons heavier are left out.", "These figures depend on the U, and this method can leave a real Mott insulator metallic.", "These are the figures of the magnetic order that is given, and can change much with that order.", "The remaining notes are on the crystal's structure and ground state.", "r²SCAN+U can choose the wrong magnetic order, or give one to a crystal that really has none."], "caution": "The crystal's structure or ground state is in some doubt; see the notes after the results.", "values": {"plasma_frequency_eV": 1.09, "rms_fermi_velocity_1e5_m_per_s": 1.31, "resistivity_times_mean_free_path_1e-16_ohm_m2": 61.3, "lowest_plasma_frequency_eV": 1.01, "highest_plasma_frequency_eV": 1.23, "resistivity_times_mean_free_path_along_best_axis_1e-16_ohm_m2": 51.7, "resistivity_times_mean_free_path_along_worst_axis_1e-16_ohm_m2": 67.6, "spin_polarisation_of_current_percent": 100}, "structure": {"cell": {"a": 5.363, "c": 12.406}, "sites": [["Ca", "6a", 0, 0, 0.25], ["Ni", "6b", 0, 0, 0], ["O", "18e", 0.4284, 0, 0.25]], "relaxed_in": "r²SCAN+U (U = 2.4 eV on Ni)", "starting_structure": "a calculated one from the Alexandria database"}, "ground_state": {"method": "r²SCAN+U", "program": "dft", "energy_above_hull_meV_per_atom": 118, "magnetic_order": "ferrimagnetic"}, "notes_on_the_results": {"notes": ["The plasma frequency is 1.01 eV in the ab plane and 1.23 along c, with a root mean square of 1.09.", "The resistivity times λ is 67.6 × 10⁻¹⁶ Ω m² in the ab plane and 51.7 along c, with a harmonic mean of 61.3.", "The mean plasma frequency is 1.09 eV for the spin of the positive moments and 0.00 eV for the spin of the negative moments, which add in squares. In these sums the two spins have 0.27 and 0.00 states per eV and atom. With one relaxation time, the current's spin polarisation is 100%, in favour of the spin of the positive moments.", "The remaining notes are on the crystal's structure and ground state.", "Another structure of this formula, one from our own calculations in space group P6_322, lies 107 meV per atom below the crystal.", "The crystal comes out as a metal with its U, which suits insulators: a U favours moments, and an order of charges or orbitals that would open a gap can be missed."]}, "run_times": {"this_property": ["r²SCAN+U single point with band energies, 3 runs (10 atoms, 1,024 k-points, spin-polarised): from 23 s (bands at 85 k-points) to 38 s (bands at 320 k-points) on 16 vCPUs (Intel Xeon), summing to 88 s.", "BoltzTraP2, band interpolation and Boltzmann transport, 2 runs (10 atoms, 8 bands): 5 s (85 irreducible k-points) and 5 s (231 irreducible k-points) on 4 vCPUs (AMD EPYC).", "Together these used 24 vCPU-minutes."]}}